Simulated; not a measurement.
{"formula": "SrSnTeO6", "space_group": "P312", "property": "point defect", "of": {"defect": "Te vacancy"}, "method": {"name": "HSE06 supercell at one k-point, with the atoms held where r²SCAN left them after a search in PBEsol, and corrected for its size", "program": "VASP 6.6.1, with our DFT code for the band gap and the permittivities, and pydefect 0.10.1 for the correction", "known_error": "This sort of defect wasn't checked systematically, but donors' levels deeper than 0.1 eV were 0.3 eV from measured ones on average, and anion vacancies' 0.5 eV; it binds localised holes less deeply than our study in r²SCAN, by up to 2 eV in the widest gaps."}, "notes": ["Charges from +4 to −6 were calculated, in a supercell of 72 atoms whose images lie 10.6 Å apart. There, at one mean-value k-point, away from Γ, VASP relaxed 91 defect structures with PBEsol, and then, with r²SCAN, the best at each charge that the defect held. A relaxation stops, often at its first step in the second functional, once it is predicted to gain under 4 meV more in the first or 8 meV in the second, and that gain is counted. One that runs out of steps may have up to 50 meV left. The size correction (after Kumagai and Oba) uses a static permittivity of 7.1 to 9.5 by axis.", "Only the nearest neighbours are listed, so longer bonds may be left out.", "The remaining notes are on the crystal's structure and ground state.", "The gap in r²SCAN is typically 20 to 30% too narrow, by our tests."], "caution": "Some of these results are doubtful; see the notes after them.", "structure": {"cell": {"a": 5.319, "c": 5.368}, "sites": [["Sr", "1a", 0, 0, 0], ["Sn", "1d", "1/3", "2/3", 0.5], ["Te", "1f", "2/3", "1/3", 0.5], ["O", "6l", 0.3847, 0.0186, 0.705]], "relaxed_in": "r²SCAN", "starting_structure": "a calculated one, made by putting other elements into a structure from the Materials Project or the Crystallography Open Database and relaxing it with the learned potential PET-OMat"}, "values": {"host_band_gap_eV": 4.59, "stable_charges": null, "transition_levels": [{"charges": "+3/+2", "above_valence_band_eV": 0.58, "below_conduction_band_eV": 4.01}, {"charges": "+2/0", "above_valence_band_eV": null, "below_conduction_band_eV": null}, {"charges": "0/-1", "above_valence_band_eV": null, "below_conduction_band_eV": null}, {"charges": "-1/-2", "above_valence_band_eV": null, "below_conduction_band_eV": null}, {"charges": "-2/-3", "above_valence_band_eV": null, "below_conduction_band_eV": null}, {"charges": "-3/-4", "above_valence_band_eV": null, "below_conduction_band_eV": null}]}, "ground_state": {"method": "r²SCAN", "program": "our DFT code", "energy_above_hull_meV_per_atom": 0, "magnetic_order": "none"}, "notes_on_the_results": {"notes": ["VASP then ran HSE06 on eleven of the defect's structures and on the perfect cell, with the atoms held. Those are the states that were stable in r²SCAN or might become so, and the hybrid hasn't tested any other charge. The valence-band top is the perfect cell's highest level, moved by r²SCAN's step from its k-point to the true top, and the gap of 4.6 eV is HSE06's by our DFT code. These values leave out spin–orbit coupling, which hardly changes the ground state's gap.", "The study in r²SCAN has these doubts. The closed shell at a charge of 0 came out unstable beside a stable open one, from whose structure it wasn't started. So a lower form or spin of it may have been missed, and its energy and levels aren't settled. That charge may be the lowest in mid-gap, so the energy there isn't settled. With the Fermi level at the conduction-band bottom, Sn on Te's site and a distant vacancy of Sn together cost 4.6 eV less, so there this vacancy may turn into such a pair. By this method a hole also traps itself in the perfect crystal, by 0.77 eV, so no more than the rest of its depth binds it to the defect. The hybrid ran only on its structures, so a level beside a charge of 0 isn't settled here either.", "A hybrid can put a charge's structures and spins in another order than r²SCAN does, and tends to favour bonds between anions. So any other one that r²SCAN had relaxed was to be repeated too, if by r²SCAN's differences of energy it would come within 0.2 eV of being stable in HSE06, within 0.5 eV at a charge that HSE06 hadn't yet run, or within 0.8 eV where it has more such bonds than r²SCAN's choice. That added one run, at a charge of 0, but that changes none of the stable states.", "As the Fermi level rises through the gap, the defect's charge seems to go from +3 to +2, then 0, then −1, then −2, then −3, then −4. (+3/+2) lies 0.58 eV above the valence-band top and 4.01 eV below the conduction-band bottom. (+2/0) isn't settled, and came out 2.44 eV above the valence-band top and 2.15 eV below the conduction-band bottom. It takes more than one electron at once, but there the charge +1 lies 0.01 eV higher, so near that a negative U isn't shown. (0/−1) isn't settled, and came out 2.61 eV above the valence-band top and 1.98 eV below the conduction-band bottom.", "At a charge of −4, its 6 nearest O (at first 1.94 Å away) move by up to 0.7 Å outwards and 0.2 Å inwards, and two O have formed a bond of 1.47 Å. At a charge of −3, with one unpaired electron and 86% of the atoms' spin on one O, one O atom nearby moves 1.0 Å away from the site, and then has 1 Sn at 1.92 Å and 2 Sr at 2.33 to 2.70 Å, while 4 other O atoms move 0.6 to 0.9 Å, and two O have formed a bond of 1.50 Å. At a charge of −2, one O atom nearby moves 2.3 Å, into the empty site, and then has 2 O at 1.43 to 1.47 Å. At a charge of −1, with one unpaired electron and 96% of the atoms' spin on three O, one O atom nearby moves 2.4 Å, into the empty site, and then has 2 O at 1.42 to 1.45 Å. At a charge of 0, one O atom nearby moves 3.0 Å, into the empty site, and then has 2 O at 1.47 to 1.50 Å, and 5 atoms have between them formed 3 O–O bonds of 1.47 to 1.50 Å.", "At a charge of +3, HSE06 leaves a force of 1.8 eV/Å, net of any in the perfect cell, on an atom, so that state might gain up to some tenths of an eV by relaxing.", "At a charge of −4 or above, the vacancy's holes can bond the anions around it in many ways. So further starting structures brought those anions together, or moved one towards the empty site. The most promising new structures, if any, were also relaxed in r²SCAN, and count where it finds them clearly lower. A still lower one isn't ruled out. That near the conduction-band bottom, and at so high a charge, (−3/−4) may not lie in the gap at all, given the error of the correction for the cell's size. Not every starting structure settled in the search for a distortion that traps a hole at a charge of −4, so a lower state at a charge of −3 may have been missed.", "In the study in r²SCAN, the last hole at a charge of +3 is bound hardly more deeply, if at all, than one that traps itself in the perfect crystal, which gains 0.77 eV with its self-interaction avoided. So it may belong or pass to the host, and that charge may not be stable. In the study in r²SCAN, the last electron at a charge of −4 is bound hardly more deeply, if at all, than one that traps itself in the perfect crystal, which gains perhaps 0.21 eV with its self-interaction avoided. So it may belong or pass to the host, and that charge may not be stable. HSE06 often makes so wide a gap too narrow, by a few tenths of an eV or, in the widest, by over 2 eV, so levels may lie further from one edge or both than is given, and one just inside the true gap may be missed.", "Separate calculations, on this crystal or similar ones, suggest that, at a charge of −2, −3, −4, −5 or −6, the vacancy may have a lower structure than this search found. So the values that this is estimated to change most aren't given, and others may be off by some tenths of an eV. The other values and notes are for the structures that were found, which may persist behind a barrier that wasn't calculated."]}, "run_times": {"this_property": ["Our DFT code, r²SCAN single point (9 atoms, 81 k-points): 8 s on 4 vCPUs (AMD EPYC).", "Our DFT code, HSE06 single point with band energies (9 atoms, 4×4×4 k-mesh, bands at 1 k-point): 14 s on 16 vCPUs (Intel Xeon).", "Our DFT code, r²SCAN single point with band energies (9 atoms, 6×6×6 k-mesh, bands at 4 k-points): 16 s on 4 vCPUs (Intel Xeon Platinum 8259CL).", "Our DFT code, r²SCAN DFPT Γ-point phonons, permittivity and Born charges with their ground state (9 atoms, 81 k-points, further k-points of its own for the field's response): 53 s on 4 vCPUs (Intel Xeon 6975P-C).", "pydefect, finite-size charge corrections, 122 runs: 1 to 4 s each on 4 vCPUs, summing to 4.8 min.", "Its runs, timed or not, include those on the perfect crystal, and the semilocal search for the defect's structures."]}}